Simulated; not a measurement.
{"formula": "PdZnInGa", "space_group": "Cm", "property": "plasma frequency and Fermi velocity", "method": {"name": "r²SCAN", "program": "The DFT code and BoltzTraP2 26.3.1", "known_error": "In our tests on 28 metals, its plasma frequencies missed the measured ones by 13% in the median and were mostly too high, most of all in the magnets Fe and FeSn, at 1.7 and 2.6 times the measured."}, "notes": ["BoltzTraP2 interpolated the bands from 1464 irreducible k-points. The sums over the Fermi surface are at 300 K, without spin–orbit coupling. The plasma frequency is Drude's, unscreened. All electrons are taken to have one mean free path λ, which isn't calculated. Correlations that make electrons heavier are left out."], "values": {"plasma_frequency_eV": 6.65, "rms_fermi_velocity_1e5_m_per_s": 11.1, "resistivity_times_mean_free_path_1e-16_ohm_m2": 12.7, "lowest_plasma_frequency_eV": 6.36, "highest_plasma_frequency_eV": 6.98, "resistivity_times_mean_free_path_along_best_axis_1e-16_ohm_m2": 11.7, "resistivity_times_mean_free_path_along_worst_axis_1e-16_ohm_m2": 13.3}, "structure": {"cell": {"a": 8.61, "b": 3.385, "c": 6.102, "beta": 127.11}, "sites": [["Pd", "2a", 0, 0, 0], ["Zn", "2a", 0.3671, 0, 0.19], ["In", "2a", 0.7513, 0, 0.4499], ["Ga", "2a", 0.6148, 0, 0.7866]], "relaxed_in": "r²SCAN", "starting_structure": "a calculated one from the Alexandria database"}, "ground_state": {"method": "r²SCAN", "program": "dft", "energy_above_hull_meV_per_atom": 96, "magnetic_order": "none"}, "notes_on_the_results": {"notes": ["The plasma frequency is 6.98 eV at 15° from [101], 6.60 at 9° from [10−1] and 6.36 along b, with a root mean square of 6.65. On their own k-mesh, these sums have 0.24 states per eV and atom at the Fermi level.", "The resistivity times λ is 11.7 × 10⁻¹⁶ Ω m² at 19° from the normal to the bc plane, 13.1 at 19° from c and 13.3 along b, with a harmonic mean of 12.7.", "The remaining notes are on the crystal's structure and ground state.", "The crystal's relaxation began in space group P1 with 4 atoms in the primitive cell, and ended within 0.03 Å of the higher symmetry of space group Cm."]}, "run_times": {"this_property": ["r²SCAN single point with band energies, 2 runs (4 atoms, 672 k-points): 11 s (bands at 562 k-points) and 23 s (bands at 1,464 k-points) on 16 vCPUs (Intel Xeon).", "r²SCAN single point with band energies (4 atoms, 672 k-points, bands at 320 k-points): 39 s on 4 vCPUs (Intel Xeon).", "BoltzTraP2, band interpolation and Boltzmann transport, 2 runs (4 atoms, 4 bands): 8 s (562 irreducible k-points) and 12 s (1,464 irreducible k-points) on 4 vCPUs (AMD EPYC).", "Together these used 13 vCPU-minutes."]}}